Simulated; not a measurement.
{"formula": "K2Fe2O(BO3)2", "space_group": "P321", "property": "relaxed structure and formation energy", "method": {"name": "r²SCAN+U (U = 2.5 eV on Fe)", "program": "dft", "known_error": "On oxides and halides with a U in our tests, it missed measured formation enthalpies by 0.03 eV per atom and volumes by 1% on average. Its competing phases and elements may have used any of our builds. Put on one zero, their energies agreed within 0.13 meV per atom in nine of ten, but about one magnetic run in fifty ended in another state."}, "notes": ["A learned potential took the relaxation's first steps, and DFT finished it. No distortion of lower symmetry was looked for, except any that an order of spins or orbitals brings, so the crystal may be unstable against one.", "The hull is built from a list of measured and predicted phases of these elements, in the same method. Most of those were relaxed by a learned potential and then loosely by DFT, which in a few left the potential's cell as it was.", "The energies of the metals with a U, and of O₂, F₂ and Cl₂, each have a shift that is fitted to measured formation enthalpies.", "A label such as K1 counts that element's sites, in the structure's order.", "The formation energy is relative to bcc K, Fe's fitted energy, α-rhombohedral B and O₂'s fitted energy.", "Our list of phases has no other structure of this formula, so none was compared.", "In our tests on oxides, the gap in r²SCAN with a U missed measured ones by 0.5 eV on average, and was about as often too wide as too narrow.", "r²SCAN+U can choose the wrong magnetic order, or give one to a crystal that really has none."], "values": {"formation_energy_eV_per_atom": -2.2, "energy_above_hull_meV_per_atom": 18, "band_gap_eV": 3.34, "gap_is_direct": true, "least_direct_gap_eV": 3.34, "density_g_per_cm3": 2.82, "volume_Å3_per_atom": 14.66, "magnetic_order": "ferrimagnetic", "kind_of_order_is_decided_in_this_method": true, "net_moment_μB_per_formula_unit": 0.0, "dimensions_of_bonding": 3, "is_polar": false, "nearest_neighbours_Å": {"B–O": 1.37, "Fe–O": 1.81, "K–O": 2.65}, "neighbours": {"K1": "7 O at 2.65 to 3.21 Å [2 more O at 3.46 Å]", "K2": "8 O at 2.70 to 3.22 Å [2 more O at 3.54 Å]", "Fe1, Fe2 and Fe3": "4 O at 1.81 to 1.89 Å [FeO₄ tetrahedron]", "B": "3 O (2 at 1.37 and 1 at 1.38 Å)", "O1 and O2": "2 Fe at 1.81 to 1.82 Å (180° apart) and 3 K at 2.98 to 3.06 Å", "O3 and O5": "1 B at 1.37 to 1.38 Å, 1 Fe at 1.89 Å (B–O–Fe 126 to 128°) and 2 K (1 at 2.65 to 2.70 and 1 at 3.21 to 3.22 Å)", "O4": "1 B at 1.37 Å, 1 Fe at 1.88 Å (B–O–Fe 132°) and 2 K at 2.75 and 3.00 Å"}, "shortest_distances_of_other_pairs_Å": {"K–Fe": 3.4, "K–B": 3.46, "Fe–Fe": 3.62}, "lowest_mixture_of_other_formulas": [{"formula": "KBO2", "space_group": "R-3c", "share_of_atoms": 0.615, "formation_energy_eV_per_atom": -2.541, "structure_is_from": "the Materials Project"}, {"formula": "Fe2O3", "space_group": "R-3c", "share_of_atoms": 0.385, "formation_energy_eV_per_atom": -1.703, "structure_is_from": "the Materials Project"}], "energy_above_that_mixture_meV_per_atom": 18}, "measured": ["Measured at 93 K: a = 8.747 Å and c = 8.512 Å (Wang and Li, Journal of Solid State Chemistry, 2010; COD 1563562). The relaxed volume is 1.4% larger. In the measured cell, the relaxed fractional coordinates put every atom within 0.04 Å of its measured place.", "Measured: volume 14.46 Å³/atom (93 K, diffraction)."], "structure": {"cell": {"a": 8.771, "c": 8.58}, "sites": [["K", "3e", 0.3491, 0, 0], ["K", "3f", 0.3226, 0, 0.5], ["Fe", "2c", 0, 0, 0.2112], ["Fe", "2d", "1/3", "2/3", 0.3071], ["Fe", "2d", "1/3", "2/3", 0.731], ["B", "6g", 0.001, 0.6658, 0.7583], ["O", "1a", 0, 0, 0], ["O", "2d", "1/3", "2/3", 0.519], ["O", "6g", 0.0703, 0.8394, 0.2804], ["O", "6g", 0.1009, 0.5863, 0.2411], ["O", "6g", 0.1763, 0.7417, 0.7973]], "relaxed_in": "r²SCAN+U (U = 2.5 eV on Fe)", "before_relaxation": {"source": "a measured one from the Crystallography Open Database", "space_group": "P321", "cell": {"a": 8.747, "c": 8.512}, "sites": [["K", "3e", 0.3529, 0, 0], ["K", "3f", 0.3181, 0, 0.5], ["Fe", "2c", 0, 0, 0.2105], ["Fe", "2d", "1/3", "2/3", 0.3096], ["Fe", "2d", "1/3", "2/3", 0.7324], ["B", "6g", 0.001, 0.6652, 0.7589], ["O", "1a", 0, 0, 0], ["O", "2d", "1/3", "2/3", 0.5211], ["O", "6g", 0.0669, 0.8386, 0.281], ["O", "6g", 0.1022, 0.5876, 0.2429], ["O", "6g", 0.1761, 0.7391, 0.8009]]}}, "notes_on_the_results": {"notes": ["Through its 4 O, each Fe shares corners with 1 Fe (Fe–O–Fe 180°) and 3 B. Through its 3 O, B shares corners with 3 Fe. That count leaves out K.", "The relaxed crystal is itself among the listed phases, one from the Materials Project, and the Materials Project or the COD lists a sample in its space group.", "Its opposed Fe moments are equal, as in an antiferromagnet, and it counts as ferrimagnetic only because no symmetry relates their sites.", "Occupations of the d shells' natural orbitals, out of 1 for each spin, with U = 2.5 eV on Fe: Fe1, majority 1.00 × 2, 0.99 × 3 and minority 0.23, 0.21 × 2, 0.11 × 2; Fe2, majority 1.00 × 2, 0.99 × 3 and minority 0.23, 0.21 × 2, 0.11 × 2; Fe3, majority 1.00 × 2, 0.99 × 3 and minority 0.23, 0.21 × 2, 0.11 × 2.", "The band gap is direct, at Γ. Both edges of the gap belong to the spin of the positive moments. The conduction bands are as low at a point near k = (0.2, 0.2, 0.47), to within 0.01 eV. Here k is in the reciprocal axes of the conventional cell."]}, "run_times": {"relaxation_and_ground_state": ["The learned potential PET-OMat, first guess at the structure, which DFT may not use (39 atoms): 13 s on 4 vCPUs (AMD EPYC).", "r²SCAN+U single point, 7 runs (39 atoms, 18 k-points): from 25 s (light settings) to 48 s (spin-polarised) on 4 vCPUs (AMD EPYC), summing to 4.8 min.", "r²SCAN+U single point, 45 runs (spin-polarised): from 10 s (39 atoms, 18 k-points, light settings) to 99 s (78 atoms, 75 k-points) on 16 vCPUs (AMD EPYC), summing to 20 min.", "r²SCAN+U relaxation, 3 runs (spin-polarised): from 28 s (39 atoms, 18 k-points, 5 steps) to 41 s (78 atoms, 9 k-points, 6 steps) on 16 vCPUs (AMD EPYC), summing to 1.7 min.", "r²SCAN+U single point with band energies, 2 runs (39 atoms, 150 k-points, spin-polarised): 85 s (bands at 34 k-points) and 1.7 min (bands at 52 k-points) on 16 vCPUs (AMD EPYC).", "Together these used 6.9 vCPU-hours."]}}